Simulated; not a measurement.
{"formula": "Ba2HgS5", "space_group": "Pnma", "property": "dielectric response", "method": {"name": "r²SCAN perturbation theory for the field, and r²SCAN+rVV10 finite displacements for the vibrations, at 0 K", "program": "dft", "known_error": "In our tests against measurements, in r²SCAN, electronic permittivities of main-group and closed-shell compounds were typically 4% too high (65 crystals), and static ones under 20 were 4% off (85, mostly measured at room temperature)."}, "notes": ["The indices and the reflectance, at normal incidence, hold well below the gap and above the vibrations, and the polarisability is by Clausius and Mossotti's relation. A single permittivity is a mean over directions, and the single index and the reflectance follow from the mean electronic permittivity. The principal indices are listed lowest first, and the birefringence is their spread.", "Tensors have x along a and y in the plane of a and b, and a Born tensor is that of the atom at its site's listed position, with a row for each direction of the field. An element's sites are numbered in the structure's order.", "The listed frequencies are harmonic, at Γ and transverse, with each degenerate set given once. Stability away from Γ wasn't calculated.", "The values leave out spin–orbit coupling.", "The remaining notes are on the crystal's structure and ground state.", "The gap in r²SCAN+rVV10 is typically 20 to 30% too narrow, by our tests."], "structure": {"cell": {"a": 12.203, "b": 8.611, "c": 8.334}, "sites": [["Ba", "8d", 0.1878, 0.0067, 0.1431], ["Hg", "4c", 0.4915, 0.25, 0.9845], ["S", "4c", 0.1771, 0.25, 0.4448], ["S", "4c", 0.3056, 0.25, 0.9097], ["S", "4c", 0.4725, 0.25, 0.4296], ["S", "8d", 0.068, 0.5499, 0.8024]], "relaxed_in": "r²SCAN+rVV10", "starting_structure": "a measured one from the Crystallography Open Database"}, "values": {"static_permittivity": 8.87, "electronic_permittivity": 4.99, "ionic_permittivity": 3.89, "refractive_index": 2.23, "principal_refractive_indices": [2.17, 2.233, 2.294], "birefringence": 0.124, "reflectance_below_the_gap": 0.145, "electronic_polarisability_Å3_per_formula_unit": 29.8, "static_permittivity_tensor": [[8.38, 0, 0], [0, 9.71, 0], [0, 0, 8.52]], "electronic_permittivity_tensor": [[5.26, 0, 0], [0, 4.99, 0], [0, 0, 4.71]], "born_charges_e": [{"site": "Ba", "mean": 2.64, "tensor": [[2.74, -0.1, -0.4], [0.06, 2.48, 0.36], [0.18, 0.22, 2.69]]}, {"site": "Hg", "mean": 1.4, "tensor": [[2.28, 0, 0.28], [0, 0.68, 0], [0.26, 0, 1.25]]}, {"site": "S1", "mean": -1.87, "tensor": [[-2.09, 0, -0.06], [0, -1.7, 0], [-0.18, 0, -1.82]]}, {"site": "S2", "mean": -1.91, "tensor": [[-2.03, 0, 0.01], [0, -1.73, 0], [-0.06, 0, -1.98]]}, {"site": "S3", "mean": 0.05, "tensor": [[-0.72, 0, 0.34], [0, 1.02, 0], [0.39, 0, -0.17]]}, {"site": "S4", "mean": -1.47, "tensor": [[-1.47, 0.09, 0.02], [0.34, -1.61, -0.14], [0.04, 0.17, -1.33]]}], "infrared_active_frequencies_cm-1": [49, 51, 52, 59, 65, 73, 79, 81, 82, 91, 98, 120, 122, 127, 144, 165, 170, 173, 177, 181, 199, 200, 201, 210, 216, 221, 226, 227, 320, 321, 355, 362, 457, 461, 462], "permittivity_that_each_adds": [0.01, 0.0, 0.03, 0.05, 0.0, 0.08, 0.78, 0.04, 0.0, 0.03, 0.05, 0.51, 0.0, 0.1, 0.17, 0.45, 0.23, 0.26, 0.13, 0.02, 0.08, 0.43, 0.14, 0.01, 0.0, 0.0, 0.0, 0.05, 0.01, 0.0, 0.14, 0.0, 0.05, 0.0, 0.01], "other_optical_frequencies_cm-1": [37, 42, 42, 43, 45, 47, 50, 50, 58, 62, 67, 67, 72, 77, 80, 83, 84, 84, 85, 85, 98, 107, 107, 113, 120, 131, 131, 145, 157, 157, 159, 162, 166, 169, 172, 176, 187, 194, 199, 199, 200, 205, 207, 211, 211, 212, 217, 234, 236, 322, 327, 355, 355, 453, 454, 457, 458, 458], "highest_polar_longitudinal_frequency_cm-1": 465}, "ground_state": {"method": "r²SCAN+rVV10", "program": "dft", "energy_above_hull_meV_per_atom": 0, "magnetic_order": "none"}, "notes_on_the_results": {"notes": ["Of the 3.89 that the ions add to the mean permittivity, 0.78 comes from the vibration at 79 cm⁻¹ (kinetic energy 74% S and 25% Ba), 0.51 from that at 120 cm⁻¹ (79% S and 20% Ba) and 0.45 from that at 165 cm⁻¹ (83% S and 17% Ba). The polar vibrations' mean frequency, weighted by what each adds and taken over inverse squares, is 120 cm⁻¹. That leaves out those under 73 cm⁻¹, which together add only 0.09.", "The lowest optical vibration's kinetic energy is 82% Ba and 17% S, and the highest one's 100% S.", "The structure's symmetry forbids piezoelectricity."]}, "run_times": {"this_property": ["r²SCAN+rVV10 finite-difference Γ-point phonons with their ground state (32 atoms, 24 k-points): 6.6 min on 16 vCPUs (Intel Xeon).", "r²SCAN DFPT permittivity and Born charges with their ground state (32 atoms, 24 k-points, further k-points of its own for the field's response): 46 s on 16 vCPUs (AMD EPYC).", "Together these used 2.0 vCPU-hours."]}}